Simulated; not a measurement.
{"property": "capture of carriers at a defect's level", "host": "monoclinic HfO₂", "formula": "HfO2", "space_group": "P2_1/c", "defect": "Mg on a site of Hf next to Sn on a site of Hf", "symbol": "Mg_Hf–Sn_Hf", "level": "(0/-1)", "series": ["Capture at the levels of Mg_Hf–Sn_Hf in monoclinic HfO₂", "Capture at the (0/-1) level of Mg_Hf in monoclinic HfO₂, alone and with a neighbouring defect", "Capture at the (0/-1) level of Sn_Hf in monoclinic HfO₂, alone and with a neighbouring defect"], "method": "Every value is calculated by DFT, and not measured, in our plane-wave PAW DFT code. Each is under its method's name: the screened hybrid HSE06; DD-r²SCAN, which is r²SCAN with a share of 1/ε∞ = 0.22 of unscreened exact exchange; the middle-range hybrid HISS; or plain r²SCAN, whose gap is too narrow. The cell has 144 sites, on r²SCAN's lattice, with one mean-value k-point and smooth cutoffs centred on 510 eV (HSE06 and HISS) and 540 eV (DD-r²SCAN and r²SCAN). Each charge's start came from a search of many sites, shapes and spins in r²SCAN and HSE06, on an earlier build. HSE06 relaxed those starts. To find two states that a downhill path joins, one charge's structure is then given the other charge and relaxed. Each method relaxed both states at those spins, and followed each along the line through the minima, with closed shells kept unpolarised. Lower electronic states were searched for at both minima's structures, and not at the other points. The points take a looser SCF tolerance than the default, which moved a test's energy by under 0.2 meV. Where the carrier leaves its orbital on the defect, the difference of the two curves is extended as a straight line. Levels have Kumagai and Oba's correction (Phys. Rev. B 89, 195205), and count from that method's own band edges. The ions beyond the cell are added, as a second vibration that a point charge displaces, to the relaxation energies, Huang–Rhys factors, light, barriers and cross-sections. Cross-sections follow Alkauskas, Yan and Van de Walle (Phys. Rev. B 90, 075202), on each method's anharmonic curves. All take HSE06's electron–phonon coupling with the bands within 26 meV of the edge, uncorrected for the cell's charge, and a point charge's Sommerfeld factor at HSE06's harmonic mean mass. That analysis is by our own code. There is no spin–orbit coupling, dispersion term, vibrational entropy or narrowing of the gap by vibrations.", "lab_check": {"result": "This kind missed most of the marks that were set before it was compared with measurements. Only its levels passed. The figures are HSE06's, mostly for Si, Ge and GaN, and no gate oxide or silicon nitride was checked.", "levels": "Passed in HSE06 and DD-r²SCAN, and missed in the other two. 55 of 57 were found, and missed by 0.13 eV on average (10% of the gap), and by up to 0.67. DD-r²SCAN's missed by 0.13, HISS's by 0.18 and r²SCAN's by 0.28. Differences within a host missed by 0.14 eV, which is 90% of their mean size, though those over 0.2 eV had the right sign in 93% of pairs. The only three in oxides (Ga₂O₃ and ZnO) were all about 0.4 eV too shallow (34 to 71% of their depth). HSE06's gaps of GaN and AlN are 8% too narrow, and the other hybrids' 5 to 16% too wide. Oxides' gaps may be further off.", "relaxation_energies": "Missed. 20 were too large by 0.17 eV on average (53% of the measured mean), as an offset and not a factor, and the other hybrids' were larger still. In GaN about 0.07 eV of that comes from how the measured ones are defined. Changes within a host were good to 28%, and those over 0.1 eV had the right sign in 96% of pairs. Ten phonon energies were 37% too low, largely as they leave out the ions beyond the cell.", "light": "Missed. All 16 energies were too low, by 0.45 eV on average (17%; DD-r²SCAN's missed by 12% and HISS's by 11%) and by up to 1.3 in ZnO, though changes over 0.2 eV within a host all had the right sign. Ten widths in GaN were within 11% on average, but their order was unreliable.", "cross_sections": "Missed badly. 30 of 44 got a value. The 16 that release under three times their relaxation energy were off by a median factor of 10, and by up to 10⁵. The other 14 were off by a median factor of about 6,000, and by up to 10¹⁰ or more, nearly all too low, as were all 7 at attractive centres.", "barriers": "Missed. The cross-sections' own had a value for only 11, which missed by 0.02 eV on average, or as much as their size. Of the 16 classical barriers on the curves, 8 were under 0.1 eV, and the rest were 0.12 to 2.3 eV. So a high barrier or a small cross-section here doesn't show that the real capture is slow."}, "known_error": "A random sample, of 69 levels of 25 defects, was repeated in HSE06 in a cell about twice as large, at one k-point. In gaps over 2 eV the levels moved by 0.3% of the gap on average, the relaxation energies by 1.5% of their mean and the barriers by 5% of theirs. In narrower gaps those were 1.3%, 7% and 27%, the last mostly in a few cases. Cross-sections typically moved under twofold, but at worst by over 10⁵ (in Ge). By the later, fuller set of those repeats, about one in nine distances between the minima, and one in seven Huang–Rhys factors, moved by 10% or more. Searching 26 crossings in all coordinates changed their barriers by about 20% of their mean, and lowered 5 by over 0.1 eV. In a small cell, VASP's HSE06 repeated 172 sums of the two relaxation energies to 0.3% of their mean in the wider gaps, and to 0.5% in the narrower. In one more it ended in another electronic state, and was 55% higher. A barrier that rests on an extended curve is rough. Searching 61 defects again, with three times the random moves, found a lower state at 7 of their 183 stable charges (4%).", "definitions": "Q is the mass-weighted distance along the straight line from the higher charge's minimum (x = 0) to the lower's (x = 1). A charge's relaxation energy is its energy at the other's structure above its own minimum. Its phonon energy is from the cell's curvature along Q about that minimum, and its Huang–Rhys factor counts the phonons in its relaxation. A barrier on the curves is the least classical energy at which the two states meet, with the carrier at its band's edge. Tunnelling or a crossing off the line can make a real activation energy far lower, and a repulsive centre's field adds to it. Marcus's is (released − λ)²/4λ, for the mean relaxation energy λ, where the two are within twofold. A capture is inverted if it releases more than the final charge's relaxation energy. Light's energies are vertical ones, between the level and that band's edge. They're given where they lie in the gap and both charges keep the carrier on the defect, and don't show that it glows. A width is at half height, for a Gaussian. It takes one vibration along the line for all those in the cell, and so is narrower than they would give wherever soft and stiff ones both take part. A cross-section is for direct capture by many phonons alone, into one final structure, and is the coefficient over √(3kT/m), with the density-of-states mass. It leaves out capture through excited or hydrogen-like states, other vibrations, Auger capture and light, so a real one can be far larger. The carrier is taken to be in its band, though many oxides trap holes by themselves. A host's atom between the sites, with an empty site beside it, has sometimes just swung aside by about 1 Å, with its bonds whole. A small v is a vacancy.", "notes_with_values_in_HSE06_unless_they_name_another_method": ["In this host HSE06 traps a hole with no defect, about 0.11 eV from its band's edge. So a defect binds one only by as much as its level is deeper than that.", "Some of these results are doubtful; see the notes after them."], "band_gap_eV": {"HSE06": 5.72, "DD-r²SCAN": 6.58, "HISS": 6.58, "r²SCAN": 4.59}, "level_above_valence_band_eV": {"HSE06": 1.86, "DD-r²SCAN": 2.02, "HISS": 2.36, "r²SCAN": 0.79}, "distance_between_the_minima_u½Å": {"HSE06": 5.85, "DD-r²SCAN": 5.88, "HISS": 5.9, "r²SCAN": 5.75}, "longest_move_of_an_atom_Å": {"HSE06": 0.87, "DD-r²SCAN": 0.87, "HISS": 0.88, "r²SCAN": 0.87}, "part_of_each_relaxation_energy_from_ions_beyond_the_cell_eV": 0.28, "states": [{"charge": 0, "net_spin_μB": 0, "structure_in_HSE06": "One Mg lies on a 7-fold site of Hf, with 7 O at 2.03 to 2.32 Å. One Sn lies on a 7-fold site of Hf, with 6 O at 2.01 to 2.21 Å. Those two atoms are 3.65 Å apart. Of the host's other atoms, these have drawn together: O–O from 2.79 to 1.45 Å.", "relaxation_is_a_rough_one_from_an_extended_curve_in": "HSE06, DD-r²SCAN, HISS and r²SCAN", "relaxation_energy_eV": {"HSE06": 3.01, "DD-r²SCAN": 3.07, "HISS": 3.89, "r²SCAN": 2.62}, "phonon_energy_meV": {"HSE06": 81, "DD-r²SCAN": 81, "HISS": 88, "r²SCAN": 72}, "Huang_Rhys_factor": {"HSE06": 37.0, "DD-r²SCAN": 38.0, "HISS": 44.0, "r²SCAN": 36.0}}, {"charge": -1, "net_spin_μB": 1, "structure_in_HSE06": "One Mg lies on a 7-fold site of Hf, with 7 O at 2.01 to 2.58 Å. One Sn lies on a 7-fold site of Hf, with 7 O at 2.04 to 2.35 Å. Those two atoms are 3.64 Å apart.", "relaxation_energy_eV": {"HSE06": 3.84, "DD-r²SCAN": 4.23, "HISS": 4.31, "r²SCAN": 3.75}, "phonon_energy_meV": {"HSE06": 32, "DD-r²SCAN": 34, "HISS": 35, "r²SCAN": 32}, "Huang_Rhys_factor": {"HSE06": 110.0, "DD-r²SCAN": 120.0, "HISS": 120.0, "r²SCAN": 110.0}}], "electron_capture": {"reaction": "Mg_Hf–Sn_Hf(0) + e⁻ → Mg_Hf–Sn_Hf(-1)", "centre": "neutral", "energy_released_eV": {"HSE06": 3.86, "DD-r²SCAN": 4.56, "HISS": 4.22, "r²SCAN": 3.8}, "barrier_rests_on_an_extended_curve_in": "HSE06, DD-r²SCAN, HISS and r²SCAN", "barrier_on_the_curves_eV": {"HSE06": 0.01, "DD-r²SCAN": 0.0, "HISS": 0.03, "r²SCAN": 0.0}, "Marcus's_barrier_eV": {"HSE06": 0.01, "DD-r²SCAN": 0.06, "HISS": 0.0, "r²SCAN": 0.03}, "emitted_light_eV": {"DD-r²SCAN": 0.33}, "no_cross_section": "No usable electron–phonon coupling was obtained."}, "hole_capture": {"reaction": "Mg_Hf–Sn_Hf(-1) + h⁺ → Mg_Hf–Sn_Hf(0)", "centre": "attractive", "energy_released_eV": {"HSE06": 1.86, "DD-r²SCAN": 2.02, "HISS": 2.36, "r²SCAN": 0.79}, "barrier_rests_on_an_extended_curve_in": "r²SCAN", "barrier_on_the_curves_eV": {"HSE06": 0.46, "DD-r²SCAN": 0.48, "HISS": 0.54, "r²SCAN": 0.56}, "Marcus's_barrier_eV": {"HSE06": 0.18, "DD-r²SCAN": 0.18, "HISS": 0.19, "r²SCAN": 0.45}, "absorbed_light_that_frees_the_carrier_eV": {"HSE06": 5.7, "DD-r²SCAN": 6.25, "r²SCAN": 4.54}, "no_cross_section": "No usable electron–phonon coupling was obtained."}, "agreement_between_methods": {"the_level_lies": {"in the gap's lower half": "HSE06, DD-r²SCAN, HISS and r²SCAN"}, "the_lower_barrier_on_the_curves_is": {"the electron's": "HSE06, DD-r²SCAN, HISS and r²SCAN"}, "the_electron's_capture_is": {"inverted": "HSE06, DD-r²SCAN and r²SCAN", "not inverted": "HISS"}, "the_hole's_capture_is": {"not inverted": "HSE06, DD-r²SCAN, HISS and r²SCAN"}, "range_of_λ_among_the_hybrids_as_percent_of_its_mean": 18}, "atoms_in_HSE06": {"orbital_that_takes_the_carrier": "By Löwdin's projections at x = 0.5 and one k-point, which can make like atoms differ, it has 46% on O7 (mostly p) and 32% on O11 (mostly p), and 3% on the half of the atoms that is furthest from the defect.", "bonds_and_near_distances_that_change_most_Å_from_0_to_-1": ["O11–O7 1.455 → 2.732", "O7–Sn1 3.070 → 2.212", "Hf3–O7 2.979 → 3.728", "O4–Mg1 2.320 → 2.579", "Hf3–O11 2.181 → 1.983", "Hf1–O11 2.184 → 2.005"], "columns": "atom | place at x = 0, in Å from the defect's middle | move to x = 1, in Å | moments at x = 0 and 1, in μB | Bader charges likewise", "nearest_atoms": ["Mg1 | -0.21 -1.22 1.34 | 0.05 0.05 0.15 | 0.00 0.01 | 1.77 1.77", "Sn1 | 0.21 1.22 -1.34 | 0.05 -0.01 0.11 | 0.00 0.01 | 2.58 2.61", "O1 | 1.92 2.13 -0.81 | 0.08 0.12 -0.11 | 0.00 0.00 | -1.34 -1.35", "O2 | -0.40 2.63 -2.67 | 0.02 -0.03 0.03 | 0.00 0.00 | -1.38 -1.38", "O3 | -0.86 -2.51 -0.09 | 0.01 0.04 0.02 | 0.00 0.00 | -1.44 -1.44", "O4 | -1.15 0.11 -0.31 | -0.16 0.06 -0.08 | 0.00 0.00 | -1.39 -1.38", "O5 | 1.41 -0.33 -1.91 | 0.01 0.01 -0.02 | 0.00 0.04 | -1.35 -1.33", "O6 | 1.58 -2.14 1.70 | 0.03 0.04 -0.04 | 0.00 0.02 | -1.39 -1.39", "O7 | 0.95 0.47 1.54 | 0.10 -0.05 -0.86 | 0.00 0.82 | -0.76 -0.83", "O8 | -1.28 -2.58 2.59 | -0.01 -0.02 0.01 | 0.00 0.00 | -1.44 -1.43", "O9 | -0.87 0.12 -2.93 | 0.00 -0.04 -0.03 | 0.00 0.00 | -1.40 -1.39", "O10 | -0.78 2.72 -0.05 | 0.00 -0.01 0.01 | 0.00 0.01 | -1.39 -1.39", "O11 | 0.88 0.02 2.92 | -0.26 -0.33 0.35 | 0.00 0.03 | -0.79 -1.37", "O12 | -1.72 0.13 2.42 | -0.05 -0.01 -0.06 | 0.00 0.00 | -1.43 -1.44", "Hf1 | 2.37 -1.48 3.48 | -0.10 0.05 0.03 | 0.00 0.00 | 2.76 2.76", "Hf2 | 2.77 1.60 1.05 | 0.07 0.03 -0.09 | 0.00 0.01 | 2.77 2.75", "Hf3 | -0.64 1.21 3.95 | 0.05 -0.08 0.00 | 0.00 0.00 | 2.78 2.76", "O13 | 0.24 0.35 5.67 | -0.09 0.15 0.21 | 0.00 0.00 | -1.37 -1.36"]}, "curves_in_HSE06": {"columns": "x | Q in u½Å | the cell's energy in eV above its own minimum, of Mg_Hf–Sn_Hf(0) | of Mg_Hf–Sn_Hf(-1). Brackets mark a point that the curve leaves out, as one charge's electrons are changing their state there or before it, and a dash one that wasn't obtained.", "points": ["-0.25 | -1.49 | 2.663 | –", "-0.20 | -1.18 | 1.450 | (5.185)", "-0.14 | -0.84 | 0.631 | (4.346)", "-0.10 | -0.57 | 0.265 | (3.961)", "0.00 | 0.00 | 0.000 | (3.551)", "0.12 | 0.73 | 0.264 | 2.528", "0.25 | 1.46 | 0.815 | 1.530", "0.38 | 2.20 | 1.425 | 0.908", "0.50 | 2.93 | 1.965 | 0.552", "0.62 | 3.66 | 2.323 | 0.353", "0.75 | 4.39 | 2.477 | 0.216", "0.88 | 5.12 | (2.529) | 0.067", "1.00 | 5.85 | (2.554) | 0.000", "1.19 | 6.94 | (2.705) | 0.174", "1.34 | 7.85 | (3.099) | 0.625", "1.50 | 8.76 | (3.876) | 1.441", "1.64 | 9.62 | (5.090) | 2.660"]}, "repeats": {"HSE06_in_96_sites_at_one_k_point": {"note": "An atom ended 0.3 Å from its start. A relaxation energy is a rough one, from an extended curve.", "level_above_valence_band_eV": 1.89, "distance_u½Å": 6.06, "relaxation_energies_eV": [3.03, 3.85], "barriers_eV": {"electron": 0.01, "hole": 0.44}}, "HSE06_in_288_sites_at_one_k_point": {"note": "A relaxation energy is a rough one, from an extended curve.", "level_above_valence_band_eV": 1.89, "distance_u½Å": 6.06, "relaxation_energies_eV": [2.93, 3.81], "barriers_eV": {"electron": 0.01, "hole": 0.45}}, "hole's_barrier_in_HSE06_by_a_search_in_all_coordinates_eV": "0.33"}, "host_crystal": {"primitive_cell_Å": ["5.1136 0.0000 -0.0068", "0.0000 5.1816 0.0000", "-0.8647 0.0000 5.2237"], "supercell_matrix": [[-1, 2, -1], [1, 2, 1], [2, -1, -1]], "nearest_image_Å": 12.4, "means_over_directions_in_r²SCAN": {"optical_permittivity": 4.55, "static_permittivity": 17.6, "mean_longitudinal_optical_phonon_meV": 83}, "masses_of_one_band_and_valley_in_HSE06": {"electron": {"density_of_states": 1.6, "harmonic_mean": 1.3}, "hole": {"density_of_states": 3.1, "harmonic_mean": 2.7}}}, "notes_on_the_results": {"notes_with_values_in_HSE06_unless_they_name_another_method": ["Mg_Hf–Sn_Hf(-1) is never the lowest charge (a negative U), by at least 0.40 eV: 0 and -2 are equal at 1.46 eV from the valence band's edge.", "In HSE06, DD-r²SCAN, HISS and r²SCAN the carrier changes its orbital on the defect between the minima. The curves keep to one orbital, so barriers beyond that change are less sure.", "In HSE06, DD-r²SCAN, HISS and r²SCAN an atom moves by over 0.6 Å, so one straight vibration describes the change only roughly."]}, "run_times": ["HSE06 relaxation and search for lower electronic states in our DFT code, 3 runs (144 atoms): 36 to 66 s each on one H100.", "HSE06 in our DFT code: both charges' relaxations, the points of both curves, and the searches for lower electronic states, 3 runs (96 to 288 atoms): 199 to 1,417 s each on one H100.", "HSE06 relaxation of the perfect supercell, and band edges in the primitive cell, in our DFT code, 3 runs (96 to 288 atoms): 12 to 42 s each on one H200.", "HSE06 electron–phonon couplings with the band edges in our DFT code, 2 runs (144 to 288 atoms): 66 to 314 s each on one H100.", "DD-r²SCAN in our DFT code: both charges' relaxations, the points of both curves, and the searches for lower electronic states (144 atoms): 397 s on one H100.", "DD-r²SCAN relaxation of the perfect supercell, and band edges in the primitive cell, in our DFT code (144 atoms): 17 s on one H200.", "HISS in our DFT code: both charges' relaxations, the points of both curves, and the searches for lower electronic states (144 atoms): 455 s on one H100.", "HISS relaxation of the perfect supercell, and band edges in the primitive cell, in our DFT code (144 atoms): 49 s on one H200.", "r²SCAN in our DFT code: both charges' relaxations, the points of both curves, and the searches for lower electronic states (144 atoms): 1,854 s on 32 vCPUs (AMD EPYC 9755).", "r²SCAN relaxation of the perfect supercell, and band edges in the primitive cell, in our DFT code (144 atoms): 20 s on 32 vCPUs (AMD EPYC).", "HSE06 search for the two states' crossing in all coordinates, in our DFT code (144 atoms): 953 s on one H100.", "two points in the RPA on HSE06's orbitals in our DFT code, in the small cell, 2 runs (96 atoms): 726 to 2,042 s each on one H100."]}